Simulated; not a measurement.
{"fragment": "SiH3Cl", "formula": "SiH3Cl", "covered_by": "F*, 21 in the cell, or 16.9 a nm²", "face": "tetragonal MoSi₂(112)", "about": "Part of a network of reactions for the thermal atomic layer deposition of MoSi2 on itself. The slab was cut from the crystal at rev-vdW-DF2's lattice (a = 3.215, c = 7.867 Å), and is 8.3 Å thick, with its lowest 57% of atoms held and Si outermost. In rev-vdW-DF2 it had the lowest surface energy of 19 endings of 9 low-index faces that aren't polar, each in its smallest cell, at chemical potentials midway between those of the film's equilibria with its two neighbouring solids. In rev-vdW-DF2's tests of this slab with Cl, CO and an adatom, a finer k-mesh than the energies' moved an energy of adsorption by up to 0.02 eV (1.8%), a wider cell (where the site was the same) by 0.03 eV (2.3%), and more held layers by 0.09 eV (7.4%), where the percentages are of those energies' mean size. Its outer atoms shift off their symmetric places, in patterns that lie within 0.02 eV a cell of one another. The film is taken to be this form of the crystal, though it may grow in another, or be amorphous.", "method": "Plane-wave PAW DFT in our DFT code. rev-vdW-DF2 made the structures and vibrations, from starts that learned potentials proposed, and r²SCAN+rVV10, optB88-vdW and RPBE are single points on those structures. optB88-vdW is close kin to rev-vdW-DF2, so their agreement shows little. RPBE has no dispersion, so it binds large fragments too weakly, to the slab and to each other. A star marks what is adsorbed. Energies are electronic, with no zero-point energy unless they say so. PET-MAD ran with D3 dispersion. The slab is Mo24Si60, with its lowest 48 atoms held, in a cell of 1.24 nm² by 27.5 Å, with a dipole correction. Its k-mesh is 2×2 shifted for structures and 3×3 for energies, which are extrapolated from a Gaussian smearing of 0.2 eV. Each energy had a search for lower electronic states. rev-vdW-DF2's also tested for a magnet, and the other methods have spin only where it found one. In a bond or a structure the slab's atoms are marked (s) and the layer's (l), and z is from the slab's highest atom under the layer alone. Atoms count as bonded within 1.22 times the sum of their covalent radii plus 0.1 Å, and hollows of different stacking aren't told apart. Wavenumbers are with the slab held still, so by the reduced mass the stretch of a bond to one of its atoms is too low, by up to about half where that atom is much the lighter. The layer is held still too, so the stretch of a heavy atom's bond to one of its light atoms can be several times too low. The layer's copies are spectators, and whatever the equation names is added to them. Every structure has that same count, which stay whole on the slab but are arranged anew, and its energy is taken against the layer alone, as its own search arranged it, which needn't be the lowest way. What is added can squeeze the spectators into the rest of a small cell, which can cost more than on a wide face at this coverage. Only a metal atom that is added, bare or in a complex, may bond to spectators, and not if one of its ligands is their like. Any other bond to one counts as another species, and so as another step. Whether such a layer would form, or last at a process's temperature, isn't tested here.", "the_layer_alone_in_rev-vdW-DF2": {"copies_by_their_bonds": {"F to 1 Si": 11, "F to 2 Si": 6, "F to 1 Mo and 1 Si": 4}, "it_rebuilds_the_face": "It moves atoms of the slab by up to about 1.4 Å."}, "known_errors": ["Against 9 binding energies of H, O and small molecules on Ru, Rh and Ir, derived from measurements, the mean absolute error was 0.33 eV (29% of the mean size) in rev-vdW-DF2, 0.49 (43%) in r²SCAN+rVV10, 0.33 (29%) in optB88-vdW and 0.29 (25%) in RPBE. In rev-vdW-DF2, all of them were too strong. RPBE's error is mostly that of NH₃ and two alkanes, which it binds too weakly or not at all. In rev-vdW-DF2, 7 differences between them of over 0.2 eV (0.61 on average) were 25% off, and 100% had the right sign. So rev-vdW-DF2 missed our pass mark (0.2 eV and 25%, with differences under 50% off and 85% right in sign). Trends between faces are barely tested. No measured case had a halogen, a precursor or a large ligand, or was on Mo or a compound.", "That check is of clean faces. Among spectators only two values were checked, water's binding among O on Ru and CO's barrier to burning among O on Rh (with 0.44 of a layer, against the measured 0.5), and the mean absolute error was 0.18 eV (20% of the mean size) in rev-vdW-DF2, 0.33 (37%) in r²SCAN+rVV10, 0.18 (21%) in optB88-vdW and 0.27 (30%) in RPBE. These are too few for a pass.", "A lower arrangement may exist. A fragment that is no step's reactant has seldom had such a start.", "Of 161 random states and tops on covered faces, a search twice as long from another seed found one lower by over 0.1 eV for 29 (18%), by 1.12 eV at most, and only a higher one for 25. It found one for 1 of the 2 that had none.", "In 14 random cases with no spin in the narrower cells, VASP's r²SCAN+rVV10 gave the saddles' heights over their two ends within 0.008 eV of this program's on average (1.0% of their mean size), and 0.04 eV at worst."], "search": "The learned potential PET-MAD relaxed 112 starts, and then 64 changes to the lowest. The starts brought the free molecule down onto the layer or into a hole in it, or took its poses from the clean face, so a lower form may lie behind a barrier. Some were set aside, as one of the slab's atoms left its site (35 starts). Another learned potential relaxed the lowest again. DFT relaxed 5 of the proposed structures.", "reaction": "SiH3Cl(g) → SiH3Cl*", "its_energy_eV": {"covered": {"rev-vdW-DF2": -0.32, "r²SCAN+rVV10": -0.36, "optB88-vdW": -0.44, "RPBE": 0.15, "range": "0.59 eV, 186% of their mean size (0.12 eV without RPBE)", "signs": "differ, but only by RPBE's"}, "clean": {"rev-vdW-DF2": -0.34, "r²SCAN+rVV10": -0.35, "optB88-vdW": -0.4, "RPBE": 0.14}}, "rise_from_the_clean_face_eV": {"rev-vdW-DF2": 0.02, "r²SCAN+rVV10": -0.02, "optB88-vdW": -0.04, "RPBE": 0.01, "range": "0.06 eV, of values near zero (0.06 eV without RPBE)", "signs": "too near zero to tell"}, "in_rev-vdW-DF2": {"bonded": "it lies clear of the slab", "bonded_on_the_clean_face": "no bond to the slab", "bonds_to_the_slab_Å": "none, and the nearest contact is 3.88 Å", "own_bonds_Å": {"Si1–H2": 1.49, "Si1–H3": 1.49, "Si1–H4": 1.48, "Si1–Cl5": 2.08}, "bader_charge_e": 0.04, "bader_charges_e": {"Si1": 2.69, "H2": -0.64, "H3": -0.63, "H4": -0.64, "Cl5": -0.74}, "work_function_eV": {"the_layer_alone": 6.63, "with_it": 6.31}, "wavenumbers_cm-1": "26 32 52 55 75 122 509 634 642 914 923 926 2187 2204 2208", "to_the_nearest_spectators_Å": ["H3–F(l) 3.00", "Cl5–F(l) 3.27", "Cl5–F(l) 3.28"], "structure_Å": "Si1 0.00 0.00 3.72; H2 -0.59 0.17 5.07; H3 0.33 1.32 3.11; H4 1.19 -0.89 3.76; Cl5 -1.44 -0.92 2.52; F(l) 1.60 2.66 0.75; F(l) -0.37 1.14 0.21; F(l) -3.08 -1.69 -0.21"}, "notes_on_the_results": {"doubts": ["SiH3Cl*, with the layer, moves an atom of the slab by about 1.36 Å, so it doesn't simply lie on the face as that was cut."]}, "run_times": ["a search for a fragment's layers with the learned potential PET-MAD (113 atoms): 2,383 s on 16 vCPUs (AMD EPYC).", "anneals by molecular dynamics, and relaxations with a learned potential, and not DFT (105 atoms): 128 s on one shared H100.", "relaxations with a learned potential, and not DFT, 2 runs (105 to 110 atoms): 1 to 2 s each on one shared H100.", "rev-vdW-DF2 relaxation of a slab in our DFT code, 9 runs (105 to 110 atoms): 60 to 387 s each on 16 vCPUs (AMD EPYC, Intel Xeon).", "rev-vdW-DF2 single point on a slab in our DFT code, with a search for lower electronic states, 4 runs (105 to 110 atoms): 61 to 488 s each on 16 vCPUs (AMD EPYC, Intel Xeon).", "a search for a fragment's poses with the learned potential PET-MAD (89 atoms): 198 s on 16 vCPUs (AMD EPYC).", "a search for a fragment's poses among spectators with the learned potential PET-MAD (110 atoms): 1,354 s on 16 vCPUs (Intel Xeon).", "r²SCAN+rVV10 single point on a slab in our DFT code, with a search for lower electronic states, 2 runs (105 to 110 atoms): 158 to 197 s each on 16 vCPUs (AMD EPYC).", "optB88-vdW single point on a slab in our DFT code, with a search for lower electronic states, 2 runs (105 to 110 atoms): 61 to 97 s each on 16 vCPUs (AMD EPYC, Intel Xeon).", "RPBE single point on a slab in our DFT code, with a search for lower electronic states, 2 runs (105 to 110 atoms): 50 to 61 s each on 16 vCPUs (AMD EPYC, Intel Xeon).", "rev-vdW-DF2 force constants of an adsorbate by finite differences in our DFT code (110 atoms): 498 s on 16 vCPUs (Intel Xeon)."]}